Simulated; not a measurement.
{"formula": "AgNi(O2)2", "space_group": "P-1", "property": "altermagnetism and spin splitting", "method": {"name": "r²SCAN+U (U = 2.4 eV on Ni)", "program": "dft", "known_error": "Its classing of a given order agreed with a second analysis for all 137 antiferromagnets in our tests, so it is as sure as the calculated order and structure."}, "notes": ["The remaining notes are on the crystal's structure and ground state.", "r²SCAN+U can choose the wrong magnetic order, or give one to a crystal that really has none."], "caution": "The crystal's structure or ground state is in some doubt; see the notes after the results.", "structure": {"cell": {"a": 4.973, "b": 4.996, "c": 5.866, "alpha": 74.03, "beta": 67.68, "gamma": 89.39}, "sites": [["Ag", "2i", 0.0975, 0.3727, 0.2441], ["Ni", "2i", 0.4054, 0.1205, 0.7474], ["O", "2i", 0.0221, 0.2178, 0.7178], ["O", "2i", 0.2326, 0.9809, 0.1492], ["O", "2i", 0.3702, 0.7521, 0.6484], ["O", "2i", 0.4709, 0.5102, 0.7756]], "relaxed_in": "r²SCAN+U (U = 2.4 eV on Ni)", "starting_structure": "a calculated one from the Alexandria database"}, "values": {"is_altermagnet": false, "largest_spin_moment_within_a_sphere_μB": 1.62}, "ground_state": {"method": "r²SCAN+U", "program": "dft", "energy_above_hull_meV_per_atom": 158, "magnetic_order": "antiferromagnetic"}, "notes_on_the_results": {"notes": ["In the calculated order, spins are opposed in all of the Ni–Ni pairs at 3.25 Å and in all at 3.35 Å. The real crystal's pattern can be another.", "It isn't an altermagnet, since an inversion takes one spin's atoms to the other's, which makes the two spins' bands the same at every k-point. None of the orders that were searched is one.", "The remaining notes are on the crystal's structure and ground state.", "The crystal comes out as a metal with its U, which suits insulators: a U favours moments, and an order of charges or orbitals that would open a gap can be missed."]}}